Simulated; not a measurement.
{"formula": "Cu6SnO8", "space_group": "Fm-3m", "property": "shifts of the vibrations at Γ with pressure", "method": {"name": "harmonic modes at Γ, from force constants by displacements in r²SCAN, in cells with 2% less and more volume, with the shape and atoms relaxed, in the same magnetic order", "program": "The DFT code, with our own scripts for the modes and their slopes", "known_error": "We haven't tested a magnet's slopes against measurement, but in 14 insulators without moments, half of 62 measured slopes, all under 10 cm⁻¹ per GPa, were met within 0.4."}, "notes": ["A Grüneisen parameter is −d ln ν/d ln V, and a slope is that times the frequency over the bulk modulus, both at zero pressure and 0 K.", "In our tests, two codes' Grüneisen parameters differed by up to 0.15 for lines above 170 cm⁻¹, and mostly by up to 0.4 for those from 90 to 150, and none under 90 was compared. For a line near 90 cm⁻¹ that pressure softens fast, they were −5.9 and −4.4.", "Polar modes are taken at their transverse frequencies.", "The magnetic order lowers the symmetry, and so splits some lines. Their means are given.", "The values leave out spin–orbit coupling.", "The remaining notes are on the crystal's structure and ground state.", "r²SCAN can choose the wrong magnetic order, or give one to a crystal that really has none."], "caution": "The crystal's structure or ground state is in some doubt; see the notes after the results.", "structure": {"cell": {"a": 9.144}, "sites": [["Cu", "24d", 0, 0.25, 0.25], ["Sn", "4a", 0, 0, 0], ["O", "32f", 0.1394, 0.1394, 0.1394]], "relaxed_in": "r²SCAN", "starting_structure": "a calculated one from the Materials Project"}, "values": {"highest_mode_slope_cm-1_per_GPa": 5.9, "highest_mode_gruneisen_parameter": 1.51, "least_gruneisen_parameter_of_modes_from_50_cm-1": -1.4, "modes": [{"frequency_cm-1": 103, "symmetry": "Eu", "allowed_in": "neither Raman nor infrared", "gruneisen_parameter": -1.4, "slope_cm-1_per_GPa": -0.9, "kinetic_energy_and_motion": "Cu 77%, O 23%"}, {"frequency_cm-1": 140, "symmetry": "T2u", "allowed_in": "neither Raman nor infrared", "gruneisen_parameter": -0.9, "slope_cm-1_per_GPa": -0.9, "kinetic_energy_and_motion": "Cu 99%"}, {"frequency_cm-1": 151, "symmetry": "T1u", "allowed_in": "infrared", "gruneisen_parameter": 0.5, "slope_cm-1_per_GPa": 0.5, "kinetic_energy_and_motion": "Cu 54%, Sn 45%"}, {"frequency_cm-1": 203, "symmetry": "T1u", "allowed_in": "infrared", "gruneisen_parameter": 0.6, "slope_cm-1_per_GPa": 0.8, "kinetic_energy_and_motion": "Cu 76%, Sn 20%"}, {"frequency_cm-1": 226, "symmetry": "T2u", "allowed_in": "neither Raman nor infrared", "gruneisen_parameter": 0.78, "slope_cm-1_per_GPa": 1.2, "kinetic_energy_and_motion": "Cu 88%"}, {"frequency_cm-1": 302, "symmetry": "A2u", "allowed_in": "neither Raman nor infrared", "gruneisen_parameter": 2.22, "slope_cm-1_per_GPa": 4.4, "kinetic_energy_and_motion": "Cu 95%"}, {"frequency_cm-1": 324, "symmetry": "T1u", "allowed_in": "infrared", "gruneisen_parameter": 1.5, "slope_cm-1_per_GPa": 3.2, "kinetic_energy_and_motion": "Cu 76%, Sn 16%"}, {"frequency_cm-1": 372, "symmetry": "T2g", "allowed_in": "Raman", "gruneisen_parameter": 1.37, "slope_cm-1_per_GPa": 3.4, "kinetic_energy_and_motion": "O 100%"}, {"frequency_cm-1": 393, "symmetry": "T1g", "allowed_in": "neither Raman nor infrared", "gruneisen_parameter": 2.2, "slope_cm-1_per_GPa": 5.7, "kinetic_energy_and_motion": "O 100%; stretches Cu–O"}, {"frequency_cm-1": 425, "symmetry": "A2u", "allowed_in": "neither Raman nor infrared", "gruneisen_parameter": 1.0, "slope_cm-1_per_GPa": 2.8, "kinetic_energy_and_motion": "O 95%"}, {"frequency_cm-1": 467, "symmetry": "T1u", "allowed_in": "infrared", "gruneisen_parameter": 1.48, "slope_cm-1_per_GPa": 4.6, "kinetic_energy_and_motion": "O 75%, Cu 24%"}, {"frequency_cm-1": 510, "symmetry": "Eu", "allowed_in": "neither Raman nor infrared", "gruneisen_parameter": 2.06, "slope_cm-1_per_GPa": 7.0, "kinetic_energy_and_motion": "O 77%, Cu 23%; stretches Cu–O"}, {"frequency_cm-1": 515, "symmetry": "T2g", "allowed_in": "Raman", "gruneisen_parameter": 1.48, "slope_cm-1_per_GPa": 5.1, "kinetic_energy_and_motion": "O 100%; stretches Cu–O"}, {"frequency_cm-1": 556, "symmetry": "A1g", "allowed_in": "Raman", "gruneisen_parameter": 1.21, "slope_cm-1_per_GPa": 4.5, "kinetic_energy_and_motion": "O 100%"}, {"frequency_cm-1": 575, "symmetry": "T2u", "allowed_in": "neither Raman nor infrared", "gruneisen_parameter": 1.68, "slope_cm-1_per_GPa": 6.4, "kinetic_energy_and_motion": "O 87%; stretches Cu–O"}, {"frequency_cm-1": 582, "symmetry": "Eg", "allowed_in": "Raman", "gruneisen_parameter": 1.33, "slope_cm-1_per_GPa": 5.1, "kinetic_energy_and_motion": "O 100%; stretches Cu–O"}, {"frequency_cm-1": 591, "symmetry": "T1u", "allowed_in": "infrared", "gruneisen_parameter": 1.51, "slope_cm-1_per_GPa": 5.9, "kinetic_energy_and_motion": "O 90%; stretches Cu–O"}], "bulk_modulus_GPa": 151}, "ground_state": {"method": "r²SCAN", "program": "dft", "energy_above_hull_meV_per_atom": 51, "magnetic_order": "antiferromagnetic"}, "notes_on_the_results": {"notes": ["A separate calculation of its harmonic spectrum, by frozen waves, found no imaginary mode at its own wavevectors.", "The remaining notes are on the crystal's structure and ground state.", "The crystal's relaxation began in space group R-3m with 15 atoms in the primitive cell, and ended within 0.03 Å of the higher symmetry of space group Fm-3m.", "In its magnetic order, a distortion shifts atoms by up to 0.08 Å, which is averaged out in the structure that is given.", "Without a U, the gap in r²SCAN of a compound with moments on an open d shell can be several times too narrow."]}, "run_times": {"this_property": ["r²SCAN relaxation in a fixed cell, 5 runs (30 atoms, 96 k-points, spin-polarised): from 29 s (1 step) to 59 s (4 steps) on 16 vCPUs (AMD EPYC), summing to 3.5 min.", "r²SCAN finite-difference Γ-point phonons with their ground state, 3 runs (30 atoms, 96 k-points, spin-polarised): 16 to 22 min each on 16 vCPUs (Intel Xeon), summing to 58 min.", "Together these used 16 vCPU-hours."]}}